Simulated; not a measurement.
{"formula": "AlCl4", "space_group": "C2/m", "property": "orbital make-up of the electronic states", "method": {"name": "r²SCAN+rVV10, with Löwdin's projections of the states", "program": "our DFT code", "known_error": "In our tests on 61 crystals, our DFT code and VASP agreed within 0.05 eV on a centre and 1 point on a share nine times in ten, but another choice of orbitals often changes a share by 10 to 60% of itself, and typically moves a centre by 0.1 eV, or by 0.3 for an early metal's d and 0.7 for a metal's p."}, "notes": ["Our DFT code projects the states on free atoms' orbitals, made orthogonal by Löwdin's method, and our own script averages over energy, so counts and shares are approximate.", "A shell's centre is the mean energy of the middle 80% of its filled states, over all its element's atoms, and its marks are the means around their 10% and 90% points. Its count includes its share of the bonds, so a formally empty shell has one too.", "Energies are from the valence-band top, and states are counted down to −17 eV. A shell may have gaps between its marks, so its centre is a mean and needn't be a level. Weight in a distant band can pull a mark far out, and the centre too.", "The shares of the highest filled and the lowest empty state are means over any states that are degenerate with them. Those within 0.3 eV can differ, since a flatter band nearby can outweigh that state.", "The rest of the states lies in shells that aren't named, such as most elements' outer s, or in no orbital, as between the atoms.", "The remaining notes are on the crystal's structure and ground state.", "The gap of a halide in r²SCAN+rVV10 is typically 25 to 35% too narrow, by our tests."], "structure": {"cell": {"a": 5.929, "b": 10.241, "c": 8.889, "beta": 100.37}, "sites": [["Al", "4g", 0, 0.1673, 0], ["Cl", "4i", 0.1029, 0, 0.8495], ["Cl", "4i", 0.3381, 0, 0.5157], ["Cl", "8j", 0.1386, 0.3209, 0.8477]], "relaxed_in": "r²SCAN+rVV10", "starting_structure": "a calculated one from the Open Quantum Materials Database"}, "values": {"filled_shells": {"Al 3p": {"electrons_per_atom": 1.5, "centre_eV": null, "lower_mark_eV": null, "upper_mark_eV": -2.7}, "Cl 3p": {"electrons_per_atom": 5.3, "centre_eV": -2.28, "lower_mark_eV": -4.7, "upper_mark_eV": -0.5}}, "shares_within_0.3_eV_of_the_valence_band_top_percent": {"Cl 3p": 99}, "shares_within_0.3_eV_of_the_conduction_band_bottom_percent": {"Cl 3p": 88, "the rest": 11}, "shares_of_the_highest_filled_state_percent": {"Cl 3p": 99, "the rest": 1}, "shares_of_the_lowest_empty_state_percent": {"Cl 3p": 88, "the rest": 12}}, "ground_state": {"method": "r²SCAN+rVV10", "program": "our DFT code", "energy_above_hull_meV_per_atom": 33, "magnetic_order": "none"}, "notes_on_the_results": {"notes": ["Part of Al 3p lies far down, among the s bands, which pull its lower mark down to −15.0 eV, and can pull its centre too, which comes out at −8.47 eV, so neither is given as a value."]}, "run_times": {"this_property": ["Our DFT code, r²SCAN+rVV10 single point with density of states (10 atoms, 75 k-points, 847-point k-mesh for the density of states): 15 s on 16 vCPUs (AMD EPYC)."]}}